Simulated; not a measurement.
{"formula": "EuMnPO", "space_group": "Pmc2_1", "property": "altermagnetism and spin splitting", "method": {"name": "r²SCAN", "program": "dft", "known_error": "Its classing of a given order agreed with a second analysis for all 137 antiferromagnets in our tests, so it is as sure as the calculated order and structure."}, "notes": ["In the calculated order, Mn spins are opposed in all of the Mn–Mn pairs at 3.39 Å and in none at 4.41 Å. In the calculated order, Eu spins are parallel out to 4.18 Å, and opposed in all of the Eu–Eu pairs at 4.36 Å and in none at 4.41 Å. The real crystal's pattern can be another.", "The remaining notes are on the crystal's structure and ground state.", "r²SCAN can make the volume of a compound of divalent Eu 5% too small. It also binds trivalent Eu too weakly, by about 0.6 eV for each Eu atom beyond its usual error, in our test against measurement.", "r²SCAN can give a metal moments that are too large, or that the real one lacks, and can choose the wrong order."], "caution": "The crystal's structure or ground state is in some doubt; see the notes after the results.", "structure": {"cell": {"a": 4.411, "b": 6.183, "c": 5.895}, "sites": [["Eu", "2a", 0, 0.2402, 0], ["Mn", "2b", 0.5, 0.3647, 0.4117], ["P", "2a", 0, 0.2346, 0.5004], ["O", "2b", 0.5, 0.3565, 0.0762]], "relaxed_in": "r²SCAN", "starting_structure": "a calculated one from the Open Quantum Materials Database"}, "values": {"is_altermagnet": false, "largest_spin_moment_within_a_sphere_μB": 6.37, "best_other_order_less_best_altermagnet_meV_per_magnetic_atom": -20}, "ground_state": {"method": "r²SCAN", "program": "dft", "energy_above_hull_meV_per_atom": 216, "magnetic_order": "antiferromagnetic"}, "notes_on_the_results": {"notes": ["It isn't an altermagnet, since a translation takes one spin's atoms to the other's, which makes the two spins' bands the same at every k-point. Of the orders that were searched, the best altermagnet lies 20 meV per Eu or Mn atom higher. That compares the best order of each sort on the structure and k-points of the search's rougher runs, and so leaves out what each gains by relaxing.", "The remaining notes are on the crystal's structure and ground state.", "Its Eu has a moment of about 6 μB, which marks it as trivalent, or nearly so. The real trivalent ion has no moment in its ground state, since its orbital moment, which is left out here, cancels its spin. r²SCAN also puts its one empty majority-spin 4f level at or just above the Fermi level, which closes any real gap or makes it far too narrow.", "r²SCAN puts europium's filled 4f states too high, which often closes a gap. In that functional the crystal's electrons nearly fill whole bands, so the real one may well be a semiconductor."]}}